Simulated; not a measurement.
{"material": "amorphous Mg₀.₅Zn₀.₅O₀.₇₃N₀.₁₈ on 4H-SiC", "family": "amorphous insulators on GaN and silicon carbide", "design": {"channel": "4H-SiC", "host": "Mg", "guest": "Zn", "share": 0.5, "nitrogen": 0.2}, "what": "one cell of amorphous Mg₀.₅Zn₀.₅O₀.₇₃N₀.₁₈", "formula": "Mg37Zn37N14O53", "method": "Quenched from the melt with the learned potential PET-MAD, which also gave the vibrations, and relaxed with its cell in r²SCAN (our DFT code). The gap with vibrations is from one snapshot, so its difference from the gap at rest is noisy. A gap is at Γ. It passes over one filled level for every 20 anions, and up to as many empty ones that are spread over fewer than ten atoms. The optical permittivity is from r²SCAN in VASP.", "check_against_measurements": {"summary": "Barriers for holes were compared with 18 photoemission values from three groups, mostly of simple oxides on GaN. A change of insulator within one group's values was 0.63 eV off, against 1.03 eV for predicting no change, but among the metal oxides alone it was hardly better than predicting no change. Barriers for electrons failed the same check (1.6 eV off, no better than no change), and oxynitrides, the interface's own dipole and the other properties are unchecked.", "properties": {"barrier for holes": {"bar": "missed, with an error in a change of 0.63 eV, where 0.5 was allowed and predicting no change gives 1.03", "least_change_taken_as_resolved": "0.65 eV"}}, "failed": {"barrier for electrons": "an error in a change of 1.63 eV, against a bar of 0.50 and 1.60 for predicting no change"}}, "known_limit": "Against 12 measured cases on GaN and SiC, ten of this method's conduction edges were within about 0.8 eV, as often high as low. MgO's was about 3 eV too low, and that of an oxide of Al and Ti 1.5 eV too high. So a change in the barrier for electrons between insulators was no better than predicting none.", "caveats": ["By our own rule, a cell is partly crystallised if its cations' strongest Bragg peak is over half a perfect crystal's. Glassy ones have 0.15 to 0.4 of it, and some lie between.", "The hybrid's gaps of these glasses can miss those of real films by about 2 eV either way. Silica's is 9.9 eV against a measured 8.9 (Afanas'ev and Stesmans, 2000), and MgO's barriers on GaN are 2.3 eV for holes and 0.1 for electrons, against a measured 1.2 and 2.8 (Supardan and colleagues, 2019)."], "quench_ps": 15.0, "partly_crystallised": false, "density_g_cm3": 4.106, "optical_permittivity_zz": 4.051, "gap_ev": {"r2scan": 1.589, "hse06": 2.442, "dielectric_dependent_pbe0": 3.129, "dielectric_dependent_pbe0_with_vibrations": 2.952}, "cations": {"Mg": {"anions_around": 4.405, "median_bond_angstrom": 2.032}, "Zn": {"anions_around": 3.486, "median_bond_angstrom": 1.97}}, "largest_force_left_ev_angstrom": 0.032, "structure_from_learned_potential": {"lattice_angstrom": [[12.083, 0.0, 0.0], [0.0, 12.083, 0.0], [0.0, 0.0, 12.083]], "sites_fractional": [["Zn", 0.9496, 0.8036, 0.7139], ["Zn", 0.3777, 0.5592, 0.1059], ["O", 0.8722, 0.2182, 0.8965], ["Mg", 0.7437, 0.0394, 0.4049], ["O", 0.0737, 0.4656, 0.5076], ["Zn", 0.512, 0.1477, 0.1213], ["Mg", 0.1068, 0.758, 0.5001], ["O", 0.0254, 0.0364, 0.9927], ["O", 0.5359, 0.509, 0.53], ["Mg", 0.5395, 0.1793, 0.368], ["O", 0.7377, 0.3102, 0.0926], ["O", 0.6663, 0.5662, 0.7193], ["O", 0.1272, 0.1954, 0.4252], ["Mg", 0.4485, 0.1307, 0.8688], ["O", 0.518, 0.0582, 0.7235], ["O", 0.5504, 0.342, 0.3848], ["Mg", 0.964, 0.2051, 0.3879], ["Zn", 0.4942, 0.6888, 0.2404], ["Mg", 0.4402, 0.3803, 0.5002], ["Zn", 0.7087, 0.7575, 0.3633], ["O", 0.9692, 0.6026, 0.2233], ["O", 0.2362, 0.8634, 0.0611], ["Mg", 0.5781, 0.5106, 0.3656], ["Mg", 0.0324, 0.5638, 0.3719], ["O", 0.6493, 0.7076, 0.8995], ["O", 0.9957, 0.4141, 0.0492], ["O", 0.9835, 0.9013, 0.8291], ["O", 0.9505, 0.7169, 0.4245], ["Mg", 0.7061, 0.8678, 0.8918], ["Mg", 0.6871, 0.5451, 0.8925], ["N", 0.4147, 0.2255, 0.5655], ["Zn", 0.5485, 0.9637, 0.0224], ["Mg", 0.8381, 0.5038, 0.712], ["Zn", 0.7584, 0.202, 0.5701], ["Mg", 0.1022, 0.0468, 0.3713], ["Mg", 0.0402, 0.8669, 0.9779], ["N", 0.5795, 0.1342, 0.9802], ["O", 0.9593, 0.1794, 0.2261], ["N", 0.6814, 0.2954, 0.6754], ["Mg", 0.084, 0.5155, 0.1495], ["Zn", 0.4413, 0.7752, 0.4551], ["N", 0.4526, 0.7768, 0.6129], ["Mg", 0.9257, 0.7545, 0.2455], ["Zn", 0.7336, 0.7128, 0.7453], ["O", 0.4046, 0.2833, 0.8166], ["Mg", 0.9571, 0.0396, 0.1361], ["Mg", 0.6542, 0.8966, 0.5604], ["Zn", 0.1886, 0.7536, 0.7966], ["O", 0.7149, 0.469, 0.2847], ["N", 0.5809, 0.4369, 0.96], ["Zn", 0.7554, 0.9125, 0.1791], ["O", 0.7398, 0.5571, 0.0653], ["O", 0.2148, 0.029, 0.254], ["Zn", 0.5374, 0.2276, 0.671], ["Zn", 0.0995, 0.9612, 0.7252], ["Mg", 0.1281, 0.439, 0.6629], ["Mg", 0.5859, 0.6542, 0.5831], ["N", 0.0972, 0.7106, 0.9199], ["O", 0.5657, 0.6768, 0.377], ["O", 0.9466, 0.353, 0.7014], ["Zn", 0.1896, 0.7001, 0.044], ["N", 0.2288, 0.6007, 0.155], ["Zn", 0.1447, 0.8934, 0.1974], ["Zn", 0.1483, 0.1186, 0.9612], ["Zn", 0.4419, 0.4229, 0.9045], ["Zn", 0.8147, 0.567, 0.2113], ["Mg", 0.9442, 0.8857, 0.4296], ["Zn", 0.6072, 0.2878, 0.9692], ["O", 0.1163, 0.2554, 0.8793], ["O", 0.4595, 0.887, 0.8995], ["N", 0.3053, 0.1146, 0.9786], ["Zn", 0.4526, 0.0621, 0.5474], ["Zn", 0.3909, 0.8333, 0.1311], ["Mg", 0.3442, 0.6416, 0.6709], ["Mg", 0.2468, 0.1722, 0.5382], ["Zn", 0.6576, 0.4408, 0.6096], ["O", 0.4331, 0.2044, 0.2397], ["Zn", 0.5, 0.9538, 0.3027], ["Zn", 0.9307, 0.3971, 0.5387], ["N", 0.4777, 0.6978, 0.0858], ["O", 0.1755, 0.6404, 0.4089], ["Zn", 0.3174, 0.0769, 0.1418], ["Mg", 0.6285, 0.4507, 0.1299], ["N", 0.8881, 0.666, 0.7153], ["O", 0.2953, 0.4869, 0.6298], ["N", 0.4576, 0.9824, 0.1557], ["O", 0.7972, 0.9008, 0.337], ["O", 0.3127, 0.4009, 0.3937], ["O", 0.6767, 0.871, 0.0497], ["Mg", 0.2345, 0.5144, 0.4811], ["N", 0.5601, 0.0012, 0.4379], ["O", 0.2066, 0.7359, 0.6343], ["Zn", 0.7848, 0.1964, 0.1936], ["O", 0.7706, 0.0138, 0.8627], ["Mg", 0.2771, 0.9273, 0.3751], ["Mg", 0.0603, 0.2332, 0.7273], ["O", 0.0702, 0.4082, 0.2755], ["Mg", 0.7526, 0.1242, 0.978], ["Mg", 0.4749, 0.7178, 0.9193], ["O", 0.6993, 0.1733, 0.3247], ["O", 0.3002, 0.438, 0.9722], ["Mg", 0.9985, 0.3714, 0.8877], ["O", 0.0068, 0.0897, 0.7095], ["Zn", 0.7993, 0.2823, 0.7792], ["O", 0.0936, 0.4919, 0.8117], ["O", 0.6614, 0.862, 0.7278], ["Mg", 0.8506, 0.6601, 0.5424], ["Mg", 0.9289, 0.0572, 0.8554], ["O", 0.947, 0.0497, 0.425], ["Mg", 0.9823, 0.6075, 0.8504], ["O", 0.8482, 0.2843, 0.4604], ["N", 0.371, 0.8017, 0.3143], ["O", 0.2902, 0.0036, 0.5228], ["O", 0.8533, 0.4825, 0.8732], ["Mg", 0.4186, 0.3592, 0.2757], ["O", 0.1827, 0.2811, 0.6428], ["O", 0.8097, 0.5026, 0.549], ["O", 0.8001, 0.0558, 0.1172], ["Mg", 0.3047, 0.9415, 0.9287], ["Zn", 0.6937, 0.0357, 0.7272], ["Zn", 0.3299, 0.3253, 0.6823], ["O", 0.2438, 0.9173, 0.7758], ["O", 0.7629, 0.7276, 0.2133], ["Mg", 0.2984, 0.8719, 0.6247], ["O", 0.3421, 0.6556, 0.8342], ["O", 0.7146, 0.749, 0.5267], ["Zn", 0.7221, 0.334, 0.3671], ["O", 0.9919, 0.8736, 0.1503], ["Zn", 0.002, 0.3114, 0.164], ["Zn", 0.27, 0.2828, 0.928], ["Zn", 0.2227, 0.5503, 0.8843], ["Zn", 0.8317, 0.4246, 0.0258], ["Zn", 0.919, 0.0322, 0.5903], ["Mg", 0.5024, 0.8903, 0.743], ["O", 0.1158, 0.8807, 0.3776], ["N", 0.7591, 0.0417, 0.5785], ["O", 0.4869, 0.4888, 0.213], ["Zn", 0.2592, 0.6854, 0.2845], ["Zn", 0.1696, 0.3354, 0.3704], ["O", 0.0111, 0.8845, 0.588], ["Mg", 0.664, 0.7076, 0.0705]]}, "structure_after_r2scan": {"lattice_angstrom": [[11.877, 0.142, -0.11], [0.142, 12.127, 0.227], [-0.11, 0.227, 12.254]], "sites_fractional": [["Zn", 0.9536, 0.8065, 0.7092], ["Zn", 0.3742, 0.554, 0.1017], ["O", 0.8645, 0.2017, 0.8921], ["Mg", 0.763, 0.0477, 0.4032], ["O", 0.0658, 0.4731, 0.5141], ["Zn", 0.504, 0.1531, 0.117], ["Mg", 0.1068, 0.764, 0.5024], ["O", 0.0271, 0.0276, 0.9841], ["O", 0.5313, 0.5112, 0.5313], ["Mg", 0.5508, 0.1799, 0.3575], ["O", 0.7466, 0.3205, 0.103], ["O", 0.6645, 0.5683, 0.7236], ["O", 0.1324, 0.1873, 0.4203], ["Mg", 0.4525, 0.1413, 0.8686], ["O", 0.5224, 0.0638, 0.7365], ["O", 0.5538, 0.3398, 0.3926], ["Mg", 0.971, 0.2274, 0.3783], ["Zn", 0.4955, 0.6716, 0.2349], ["Mg", 0.4409, 0.3771, 0.5041], ["Zn", 0.7059, 0.7626, 0.3641], ["O", 0.972, 0.5991, 0.2411], ["O", 0.2336, 0.8612, 0.0534], ["Mg", 0.5825, 0.5113, 0.3752], ["Mg", 0.0243, 0.5808, 0.3932], ["O", 0.6492, 0.7068, 0.9013], ["O", 0.0045, 0.4089, 0.0536], ["O", 0.0017, 0.8947, 0.8241], ["O", 0.9479, 0.7241, 0.4324], ["Mg", 0.6849, 0.8659, 0.8893], ["Mg", 0.6882, 0.5472, 0.8955], ["N", 0.4025, 0.2226, 0.5684], ["Zn", 0.5484, 0.9685, 0.0252], ["Mg", 0.8381, 0.5078, 0.7186], ["Zn", 0.7579, 0.204, 0.5687], ["Mg", 0.0834, 0.0596, 0.338], ["Mg", 0.0564, 0.8605, 0.9767], ["N", 0.5816, 0.1392, 0.9837], ["O", 0.9802, 0.1552, 0.2222], ["N", 0.6754, 0.2927, 0.6705], ["Mg", 0.0797, 0.5003, 0.1717], ["Zn", 0.4339, 0.7717, 0.4469], ["N", 0.4483, 0.7742, 0.6044], ["Mg", 0.9289, 0.7559, 0.2513], ["Zn", 0.7314, 0.7164, 0.7476], ["O", 0.3974, 0.2937, 0.8217], ["Mg", 0.9606, 0.0274, 0.1242], ["Mg", 0.6489, 0.9028, 0.5548], ["Zn", 0.198, 0.7536, 0.7996], ["O", 0.7156, 0.4722, 0.2906], ["N", 0.5835, 0.4412, 0.9681], ["Zn", 0.754, 0.9102, 0.1793], ["O", 0.7451, 0.5625, 0.0737], ["O", 0.2098, 0.0276, 0.2411], ["Zn", 0.5372, 0.2141, 0.6623], ["Zn", 0.1088, 0.9619, 0.7203], ["Mg", 0.1286, 0.4421, 0.6656], ["Mg", 0.5831, 0.6567, 0.5834], ["N", 0.1101, 0.6996, 0.9226], ["O", 0.5626, 0.6782, 0.3731], ["O", 0.9358, 0.3582, 0.7111], ["Zn", 0.1916, 0.6896, 0.0558], ["N", 0.2269, 0.5875, 0.1706], ["Zn", 0.1514, 0.8832, 0.198], ["Zn", 0.1459, 0.1171, 0.9546], ["Zn", 0.4449, 0.4242, 0.9027], ["Zn", 0.8158, 0.5696, 0.2209], ["Mg", 0.9446, 0.8953, 0.4292], ["Zn", 0.62, 0.2919, 0.9806], ["O", 0.113, 0.2602, 0.8833], ["O", 0.4702, 0.8862, 0.899], ["N", 0.3068, 0.1127, 0.9701], ["Zn", 0.4412, 0.0703, 0.5258], ["Zn", 0.3926, 0.8318, 0.1371], ["Mg", 0.3418, 0.6357, 0.6686], ["Mg", 0.2324, 0.1653, 0.5474], ["Zn", 0.6557, 0.4436, 0.6166], ["O", 0.4404, 0.215, 0.2363], ["Zn", 0.4966, 0.9594, 0.301], ["Zn", 0.9244, 0.4014, 0.5457], ["N", 0.4738, 0.6962, 0.0835], ["O", 0.1753, 0.6447, 0.4165], ["Zn", 0.3088, 0.0655, 0.1268], ["Mg", 0.6329, 0.4551, 0.1352], ["N", 0.8874, 0.6708, 0.7163], ["O", 0.2942, 0.4827, 0.6275], ["N", 0.4564, 0.9831, 0.1535], ["O", 0.7972, 0.9048, 0.3357], ["O", 0.3137, 0.404, 0.3914], ["O", 0.6782, 0.871, 0.0485], ["Mg", 0.2296, 0.508, 0.4808], ["N", 0.5566, 0.0109, 0.4319], ["O", 0.2018, 0.7366, 0.6385], ["Zn", 0.787, 0.1891, 0.1838], ["O", 0.7718, 0.9973, 0.8593], ["Mg", 0.2669, 0.9371, 0.375], ["Mg", 0.0517, 0.2364, 0.7351], ["O", 0.0563, 0.371, 0.2794], ["Mg", 0.7507, 0.1056, 0.9689], ["Mg", 0.4742, 0.716, 0.9185], ["O", 0.7108, 0.1785, 0.3189], ["O", 0.3036, 0.4404, 0.9806], ["Mg", 0.9999, 0.3817, 0.8891], ["O", 0.0105, 0.0911, 0.7079], ["Zn", 0.7918, 0.2741, 0.777], ["O", 0.095, 0.4942, 0.8096], ["O", 0.6521, 0.8617, 0.7222], ["Mg", 0.8464, 0.6673, 0.5488], ["Mg", 0.9295, 0.0445, 0.848], ["O", 0.9378, 0.0626, 0.4217], ["Mg", 0.9855, 0.6128, 0.8501], ["O", 0.8525, 0.2888, 0.465], ["N", 0.3566, 0.8085, 0.3089], ["O", 0.2868, 0.0016, 0.5225], ["O", 0.8585, 0.4916, 0.8814], ["Mg", 0.424, 0.3649, 0.279], ["O", 0.1721, 0.2804, 0.6452], ["O", 0.8042, 0.511, 0.5559], ["O", 0.8013, 0.052, 0.1142], ["Mg", 0.3118, 0.9408, 0.9243], ["Zn", 0.6958, 0.0294, 0.7227], ["Zn", 0.325, 0.318, 0.682], ["O", 0.2587, 0.9148, 0.7702], ["O", 0.7629, 0.731, 0.219], ["Mg", 0.2982, 0.8663, 0.6186], ["O", 0.3481, 0.6512, 0.8297], ["O", 0.7077, 0.7545, 0.5237], ["Zn", 0.7264, 0.3331, 0.3649], ["O", 0.9966, 0.8637, 0.1459], ["Zn", 0.0132, 0.2872, 0.1502], ["Zn", 0.269, 0.2877, 0.9308], ["Zn", 0.2189, 0.5546, 0.8932], ["Zn", 0.8392, 0.4342, 0.0343], ["Zn", 0.9237, 0.0401, 0.5853], ["Mg", 0.4925, 0.8988, 0.7399], ["O", 0.1054, 0.8897, 0.3721], ["N", 0.7579, 0.0435, 0.5764], ["O", 0.491, 0.4951, 0.2187], ["Zn", 0.2574, 0.6826, 0.2879], ["Zn", 0.1854, 0.3218, 0.3618], ["O", 0.0142, 0.8913, 0.5857], ["Mg", 0.6654, 0.7096, 0.0719]]}, "run_times": ["r²SCAN and HSE06 on the channel's crystal in our DFT code (8 atoms): 8 s on 16 vCPUs (Intel Xeon).", "melt, quench and vibrations of the glass with PET-MAD, 6 runs (141 atoms): 3,472 to 3,669 s each on 4 vCPUs (AMD EPYC).", "r²SCAN relaxation of the glass in our DFT code, 6 runs (141 atoms): 331 to 997 s each on 16 vCPUs (AMD EPYC, Intel Xeon).", "levels of the glass in our DFT code, once with HSE06 and twice with dielectric-dependent PBE0, 6 runs (141 atoms): 510 to 981 s each on 16 vCPUs (AMD EPYC, Intel Xeon).", "melt and quench of the insulator on the channel with PET-MAD, 10 runs (309 atoms): 770 to 2,402 s each on 16 vCPUs (AMD EPYC, Intel Xeon).", "r²SCAN relaxation of the stack in our DFT code, 10 runs (405 atoms): 262 to 805 s each on 16 vCPUs (AMD EPYC, Intel Xeon)."]}